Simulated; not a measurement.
{"formula": "La2Au3Sn", "space_group": "Pmm2", "property": "Mössbauer parameters", "of": {"nucleus": "197Au"}, "method": {"name": "r²SCAN", "program": "dft", "known_error": "Those of linear gold(I) were 11 to 38% too small, and those of square-planar gold(III) up to 1.9 mm/s off, most of all where the measured one is near zero."}, "notes": ["Spin–orbit coupling is left out, which can move the gradients at and beside Au and Sn. In our tests it moved some heavy elements' by next to nothing, and Bi's in Bi₂Se₃ by over half.", "The line was fitted to shifts from −1.47 to +2.45 mm/s, so one outside that range may be further off."], "structure": {"cell": {"a": 3.78, "b": 4.712, "c": 8.481}, "sites": [["La", "1a", 0, 0, 0], ["La", "1b", 0, 0.5, 0.4644], ["Au", "1c", 0.5, 0, 0.3172], ["Au", "1c", 0.5, 0, 0.6444], ["Au", "1d", 0.5, 0.5, 0.1412], ["Sn", "1d", 0.5, 0.5, 0.8087]], "relaxed_in": "r²SCAN", "starting_structure": "a calculated one from the Alexandria database"}, "values": {"sites": {"Au1": {"isomer_shift_mm_per_s": null, "quadrupole_splitting_mm_per_s": 4.86, "Vzz_1e21_V_per_m2": 44.6, "asymmetry": 0.41, "Vzz_axis": "along a"}, "Au2": {"isomer_shift_mm_per_s": null, "quadrupole_splitting_mm_per_s": 4.52, "Vzz_1e21_V_per_m2": 42.4, "asymmetry": 0.17, "Vzz_axis": "along a"}, "Au3": {"isomer_shift_mm_per_s": null, "quadrupole_splitting_mm_per_s": 4.28, "Vzz_1e21_V_per_m2": 40.3, "asymmetry": 0.05, "Vzz_axis": "along a"}}}, "ground_state": {"method": "r²SCAN", "program": "dft", "energy_above_hull_meV_per_atom": 17, "magnetic_order": "none"}, "notes_on_the_results": {"notes": ["The parameters are for atoms at rest. Velocities are for the γ ray of 77.3 keV. The splitting has the sign of eQVzz, for the ground level's tabulated quadrupole moment Q of +547 mb (Stone, IAEA, INDC(NDS)-0833, 2021). A site's number counts its element's sites in the structure's order.", "At Au1 the isomer shift comes out as +5.07 mm/s.", "At Au2 the isomer shift comes out as +3.92 mm/s.", "At Au3 the isomer shift comes out as +5.11 mm/s.", "By Löwdin's projections in the DFT code, Au1's d orbitals hold 9.62 electrons, and dxy + dx²−y² − (dxz + dyz)/2 − dz² is −0.02, with z along the axis of Vzz; Au2's d orbitals hold 9.64 electrons, and dxy + dx²−y² − (dxz + dyz)/2 − dz² is −0.07, with z along the axis of Vzz; Au3's d orbitals hold 9.62 electrons, and dxy + dx²−y² − (dxz + dyz)/2 − dz² is −0.02, with z along the axis of Vzz. These counts move charge from anions to cations, so they compare only between sites with like neighbours, and to about 0.03 electron. A positive imbalance makes Vzz more positive, but uneven p orbitals, which aren't counted, often outweigh it.", "The isomer shift is against a source in Pt, from the density at the nucleus by a straight line that is fitted to the measured shifts of 12 sites. It misses those by nearly a fifth of their range, so the shift isn't given as a value."]}, "run_times": {"this_property": ["r²SCAN single point with electric field gradients (6 atoms, 2,520 k-points): 3.4 min on 4 vCPUs (Intel Xeon).", "r²SCAN single point with electric field gradients on a coarser k-mesh as a check (6 atoms, 1,200 k-points): 1.7 min on 4 vCPUs (Intel Xeon).", "r²SCAN single point (6 atoms, 576 k-points): 44 s on 4 vCPUs (AMD EPYC).", "Together these used 24 vCPU-minutes."]}}